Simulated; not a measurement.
{"material": "amorphous Hf₂Y₂O₇ on InP", "family": "amorphous insulators on silicon, germanium and other cubic channels", "design": {"channel": "InP", "host": "Hf", "guest": "Y", "share": 0.5, "nitrogen": 0}, "what": "one cell of amorphous Hf₂Y₂O₇", "formula": "Hf18Y18O63", "method": "Quenched from the melt with the learned potential PET-MAD, which also gave the vibrations, and relaxed with its cell in r²SCAN (our DFT code). The gap with vibrations is from one snapshot, so its difference from the gap at rest is noisy. A gap is at Γ. It passes over one filled level for every 20 anions, and up to as many empty ones that are spread over fewer than ten atoms. The optical permittivity is from r²SCAN in VASP.", "check_against_measurements": {"summary": "This method failed its check, against internal photoemission from one group on 12 channels and photoemission from seven groups on silicon. Between channels, a change in the insulator's conduction edge over the channel's valence edge was 0.68 eV off (root mean square), where 0.5 was allowed and predicting no change gives 0.70. A change of insulator was 0.69 eV off for electrons, against 0.64, and 0.87 for holes, against 0.92. Without silica, both were about twice as far off as predicting no change. Against internal photoemission, the conduction edges of insulators other than silica lay 0.5 eV too low on silicon, on average, and 0.5 eV too high on germanium. Barriers for holes were 0.7 eV too high on average, and Al₂O₃'s and HfO₂'s on silicon 0.9 to 2.3 eV too high. Nine of the alloy channels weren't compared, SiGe among them. The channel's gap, which the barrier for electrons subtracts, is unchecked, as are the density, the permittivity and the bonds.", "properties": {}}, "caveats": ["By our own rule, a cell is partly crystallised if its cations' strongest Bragg peak is over half a perfect crystal's. Glassy ones have 0.15 to 0.4 of it, and some lie between.", "The hybrid's gaps of these glasses can miss those of real films by about 2 eV either way. Silica's is 9.9 eV against a measured 8.9 (Afanas'ev and Stesmans, 2000)."], "quench_ps": 14.1, "partly_crystallised": false, "density_g_cm3": 7.103, "optical_permittivity_zz": 3.992, "gap_ev": {"r2scan": 4.504, "hse06": 5.541, "dielectric_dependent_pbe0": 6.298, "dielectric_dependent_pbe0_with_vibrations": 6.254}, "cations": {"Hf": {"anions_around": 6.222, "median_bond_angstrom": 2.11}, "Y": {"anions_around": 6.833, "median_bond_angstrom": 2.317}}, "largest_force_left_ev_angstrom": 0.023, "structure_from_learned_potential": {"lattice_angstrom": [[11.108, 0.0, 0.0], [0.0, 11.108, 0.0], [0.0, 0.0, 11.108]], "sites_fractional": [["Hf", 0.2697, 0.5017, 0.2745], ["O", 0.8434, 0.54, 0.6213], ["O", 0.0125, 0.2133, 0.7897], ["Y", 0.2307, 0.2524, 0.0999], ["Hf", 0.2776, 0.8282, 0.6814], ["Y", 0.8211, 0.1332, 0.7037], ["Y", 0.51, 0.4766, 0.4829], ["Hf", 0.2199, 0.5584, 0.6061], ["O", 0.8228, 0.313, 0.5704], ["O", 0.1726, 0.0825, 0.0132], ["O", 0.5979, 0.8085, 0.6012], ["Y", 0.1113, 0.0761, 0.6718], ["O", 0.655, 0.5163, 0.8493], ["O", 0.246, 0.3364, 0.9084], ["O", 0.9709, 0.9514, 0.0647], ["Y", 0.8147, 0.0022, 0.1846], ["Y", 0.827, 0.8677, 0.8782], ["O", 0.375, 0.6507, 0.3297], ["Hf", 0.026, 0.6347, 0.074], ["Y", 0.6378, 0.1574, 0.9558], ["O", 0.6675, 0.0974, 0.5722], ["O", 0.0558, 0.153, 0.217], ["O", 0.4544, 0.8938, 0.0915], ["O", 0.399, 0.5175, 0.8095], ["Y", 0.239, 0.2934, 0.4792], ["Hf", 0.4807, 0.7656, 0.4573], ["O", 0.698, 0.0144, 0.8147], ["O", 0.6145, 0.6579, 0.4094], ["Y", 0.3355, 0.9799, 0.935], ["Hf", 0.7443, 0.6986, 0.5735], ["Hf", 0.3296, 0.7724, 0.1782], ["O", 0.1091, 0.5414, 0.9326], ["O", 0.2079, 0.6276, 0.1452], ["O", 0.2183, 0.8585, 0.0651], ["Hf", 0.9924, 0.1096, 0.9564], ["Hf", 0.6825, 0.2329, 0.453], ["O", 0.6359, 0.3878, 0.3603], ["Hf", 0.4799, 0.0444, 0.2114], ["O", 0.5829, 0.3324, 0.5979], ["O", 0.893, 0.4819, 0.3542], ["Hf", 0.9671, 0.4527, 0.5089], ["O", 0.1932, 0.8438, 0.3011], ["O", 0.6345, 0.0442, 0.1234], ["O", 0.6468, 0.7736, 0.9069], ["O", 0.3929, 0.9262, 0.5517], ["Y", 0.5475, 0.9915, 0.6904], ["Y", 0.3044, 0.5326, 0.9741], ["O", 0.0466, 0.6286, 0.5477], ["O", 0.7267, 0.8186, 0.1777], ["O", 0.3794, 0.374, 0.3545], ["O", 0.9823, 0.9571, 0.3152], ["O", 0.9019, 0.5042, 0.1044], ["Y", 0.525, 0.3326, 0.2056], ["O", 0.1826, 0.6865, 0.7359], ["O", 0.7191, 0.2745, 0.811], ["Y", 0.5272, 0.6594, 0.7797], ["Hf", 0.9873, 0.1205, 0.4023], ["O", 0.1764, 0.489, 0.437], ["O", 0.2122, 0.9564, 0.7844], ["O", 0.3428, 0.4239, 0.594], ["O", 0.1396, 0.3925, 0.2134], ["O", 0.4608, 0.1198, 0.8328], ["O", 0.3617, 0.4221, 0.1277], ["O", 0.9748, 0.7059, 0.2303], ["O", 0.4357, 0.8853, 0.3245], ["O", 0.3698, 0.6794, 0.5776], ["Y", 0.0268, 0.7778, 0.4105], ["O", 0.0362, 0.2959, 0.437], ["Hf", 0.0618, 0.3733, 0.8611], ["Hf", 0.2732, 0.9626, 0.4157], ["O", 0.0256, 0.288, 0.0183], ["Hf", 0.7538, 0.4693, 0.9884], ["O", 0.258, 0.2075, 0.6561], ["Hf", 0.1179, 0.9757, 0.1711], ["O", 0.6166, 0.5674, 0.6287], ["O", 0.8361, 0.7474, 0.4327], ["O", 0.4214, 0.8425, 0.7955], ["Y", 0.7881, 0.6371, 0.269], ["O", 0.4323, 0.1776, 0.0964], ["O", 0.8917, 0.4567, 0.8504], ["Y", 0.3833, 0.3085, 0.7589], ["O", 0.1716, 0.103, 0.4592], ["O", 0.4317, 0.6701, 0.0595], ["O", 0.9411, 0.7167, 0.942], ["O", 0.2868, 0.0553, 0.2481], ["O", 0.5486, 0.1603, 0.3343], ["O", 0.8405, 0.7662, 0.7102], ["O", 0.0932, 0.4456, 0.6842], ["Hf", 0.5959, 0.757, 0.0695], ["O", 0.9515, 0.0036, 0.8128], ["O", 0.6688, 0.3332, 0.064], ["Hf", 0.7183, 0.417, 0.6985], ["O", 0.9456, 0.0648, 0.5634], ["O", 0.6726, 0.5911, 0.1026], ["Y", 0.9566, 0.3377, 0.2157], ["O", 0.1612, 0.8792, 0.5415], ["O", 0.8286, 0.1267, 0.0215], ["Y", 0.9813, 0.6293, 0.7606], ["O", 0.8226, 0.1736, 0.3332]]}, "structure_after_r2scan": {"lattice_angstrom": [[10.986, -0.154, -0.044], [-0.154, 11.286, -0.094], [-0.044, -0.094, 10.979]], "sites_fractional": [["Hf", 0.2695, 0.5015, 0.276], ["O", 0.8473, 0.5409, 0.6174], ["O", 0.0105, 0.2136, 0.7887], ["Y", 0.2275, 0.2558, 0.0975], ["Hf", 0.2767, 0.8302, 0.6827], ["Y", 0.8217, 0.1353, 0.7045], ["Y", 0.5154, 0.4741, 0.4818], ["Hf", 0.2352, 0.5542, 0.6243], ["O", 0.8249, 0.3132, 0.5728], ["O", 0.172, 0.082, 0.0124], ["O", 0.601, 0.804, 0.6051], ["Y", 0.1109, 0.0729, 0.6728], ["O", 0.6328, 0.5046, 0.8508], ["O", 0.2463, 0.3404, 0.9039], ["O", 0.9631, 0.9532, 0.0591], ["Y", 0.8134, 0.0049, 0.1868], ["Y", 0.8342, 0.8666, 0.8802], ["O", 0.3749, 0.6551, 0.327], ["Hf", 0.0232, 0.6311, 0.0748], ["Y", 0.6399, 0.1571, 0.9569], ["O", 0.6657, 0.0976, 0.5724], ["O", 0.0536, 0.1512, 0.2125], ["O", 0.4547, 0.8916, 0.0898], ["O", 0.3671, 0.5394, 0.7889], ["Y", 0.2403, 0.2942, 0.4784], ["Hf", 0.4816, 0.7645, 0.4544], ["O", 0.7024, 0.014, 0.8202], ["O", 0.6142, 0.654, 0.4104], ["Y", 0.3377, 0.9836, 0.9376], ["Hf", 0.7469, 0.6961, 0.5747], ["Hf", 0.3274, 0.7735, 0.1761], ["O", 0.105, 0.5405, 0.9305], ["O", 0.2061, 0.6246, 0.1453], ["O", 0.2135, 0.8568, 0.0643], ["Hf", 0.992, 0.1134, 0.9591], ["Hf", 0.6829, 0.2332, 0.4559], ["O", 0.6404, 0.3849, 0.3591], ["Hf", 0.4783, 0.0437, 0.2121], ["O", 0.5849, 0.3312, 0.5966], ["O", 0.8975, 0.4823, 0.3513], ["Hf", 0.9759, 0.4564, 0.5065], ["O", 0.1931, 0.8436, 0.302], ["O", 0.6341, 0.0461, 0.1248], ["O", 0.6505, 0.7696, 0.9037], ["O", 0.3961, 0.9229, 0.5524], ["Y", 0.55, 0.9874, 0.6937], ["Y", 0.3013, 0.5332, 0.9727], ["O", 0.0561, 0.6293, 0.548], ["O", 0.7247, 0.8201, 0.18], ["O", 0.38, 0.3751, 0.3519], ["O", 0.9839, 0.9574, 0.3144], ["O", 0.897, 0.5011, 0.1032], ["Y", 0.5216, 0.328, 0.2063], ["O", 0.1823, 0.6916, 0.7413], ["O", 0.7179, 0.2741, 0.8117], ["Y", 0.5228, 0.6631, 0.774], ["Hf", 0.9896, 0.1219, 0.4006], ["O", 0.1857, 0.4877, 0.445], ["O", 0.2149, 0.9583, 0.7847], ["O", 0.3522, 0.4174, 0.5952], ["O", 0.1372, 0.3914, 0.2161], ["O", 0.4634, 0.1187, 0.8313], ["O", 0.3628, 0.4235, 0.1263], ["O", 0.9744, 0.7065, 0.2299], ["O", 0.4374, 0.8864, 0.3241], ["O", 0.3723, 0.6817, 0.5782], ["Y", 0.029, 0.7771, 0.4151], ["O", 0.0375, 0.2968, 0.4354], ["Hf", 0.0578, 0.374, 0.8581], ["Hf", 0.2746, 0.9638, 0.4173], ["O", 0.031, 0.2905, 0.0179], ["Hf", 0.7441, 0.4691, 0.987], ["O", 0.2601, 0.206, 0.6572], ["Hf", 0.1151, 0.9735, 0.1696], ["O", 0.6209, 0.5652, 0.6318], ["O", 0.8373, 0.7471, 0.433], ["O", 0.4231, 0.8458, 0.7975], ["Y", 0.7876, 0.6348, 0.269], ["O", 0.4294, 0.1724, 0.0947], ["O", 0.8822, 0.4559, 0.8448], ["Y", 0.389, 0.3032, 0.7579], ["O", 0.1736, 0.1035, 0.4575], ["O", 0.4283, 0.671, 0.0545], ["O", 0.9402, 0.7139, 0.9442], ["O", 0.2853, 0.0507, 0.2475], ["O", 0.5432, 0.1606, 0.3382], ["O", 0.8488, 0.7657, 0.7101], ["O", 0.093, 0.4453, 0.685], ["Hf", 0.5959, 0.7561, 0.0674], ["O", 0.9533, 0.0068, 0.8119], ["O", 0.6657, 0.3337, 0.066], ["Hf", 0.7231, 0.4171, 0.7007], ["O", 0.9439, 0.0676, 0.5616], ["O", 0.6693, 0.5931, 0.1001], ["Y", 0.9491, 0.3331, 0.2129], ["O", 0.1595, 0.8859, 0.5443], ["O", 0.8322, 0.1389, 0.0322], ["Y", 0.9848, 0.6295, 0.7602], ["O", 0.8221, 0.1727, 0.3333]]}, "run_times": ["r²SCAN and HSE06 on the channel's crystal in our DFT code (8 atoms): 28 s on 16 vCPUs (AMD EPYC).", "melt, quench and vibrations of the glass with PET-MAD, 6 runs (99 atoms): 831 to 927 s each on 4 vCPUs (Intel Xeon).", "r²SCAN relaxation of the glass in our DFT code, 6 runs (99 atoms): 112 to 301 s each on 16 vCPUs (AMD EPYC, Intel Xeon).", "levels of the glass in our DFT code, once with HSE06 and twice with dielectric-dependent PBE0, 6 runs (99 atoms): 342 to 863 s each on 16 vCPUs (AMD EPYC, Intel Xeon).", "melt and quench of the insulator on the channel with PET-MAD, 10 runs (232 atoms): 573 to 1,317 s each on 16 vCPUs (AMD EPYC, Intel Xeon).", "r²SCAN relaxation of the stack in our DFT code, 10 runs (232 atoms): 196 to 885 s each on 16 vCPUs (AMD EPYC, Intel Xeon)."]}